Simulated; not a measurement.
{"formula": "Ba2CuTaS6", "space_group": "P-3m1", "property": "band gap", "method": {"name": "HSE06, without phonons or spin–orbit coupling", "program": "dft", "known_error": "In our tests on 44 magnetic insulators of 3d metals, HSE06 missed the measured gap, mostly an edge of absorption, by 0.7 eV on average, and was usually too wide."}, "notes": ["Whether the gap is direct is judged in the zone of the magnetic cell, which is twice as large as the crystal's primitive cell and folds its bands.", "HSE06 with spin–orbit coupling isn't set up here for magnets.", "Spin–orbit coupling, which is left out, may change this gap."], "caution": "The crystal's structure or ground state is in some doubt; see the notes after the results.", "values": {"band_gap_eV": 0.34, "gap_type": "indirect", "least_direct_gap_eV": 0.49, "band_gap_with_spin_orbit_eV": null, "sizes_of_the_largest_moments_within_atomic_spheres_μB": {"Cu": 0.52, "S": 0.15}}, "structure": {"cell": {"a": 6.728, "c": 5.801}, "sites": [["Ba", "2d", "1/3", "2/3", 0.2291], ["Cu", "1a", 0, 0, 0], ["Ta", "1b", 0, 0, 0.5], ["S", "6i", 0.1673, 0.8327, 0.7537]], "relaxed_in": "r²SCAN", "starting_structure": "a calculated one from the Alexandria database"}, "ground_state": {"method": "r²SCAN", "program": "dft", "energy_above_hull_meV_per_atom": 85, "band_gap_eV": 0.0, "band_gap_with_spin_orbit_eV": 0.0, "magnetic_order": "antiferromagnetic"}, "notes_on_the_results": {"notes": ["The remaining notes are on the crystal's structure and ground state.", "Only some starts reach its moments, and DFT often gives such a metal moments that the real one lacks, so this one's may not be real.", "Relaxing the crystal in its magnetic order failed or led to another order, so its structure is not its own minimum."]}, "run_times": {"this_property": ["HSE06 single point with band energies, 2 runs (20 atoms, 36 k-points, spin-polarised): 72 s (bands at 9 k-points) and 74 s (bands at 5 k-points) on 32 vCPUs (AMD EPYC).", "PBEsol+U single point (20 atoms, 8 k-points, spin-polarised): 20 s on 4 vCPUs (AMD EPYC).", "HSE06 single point (20 atoms, 36 k-points, spin-polarised): 2.1 min on 32 vCPUs (AMD EPYC).", "Together these used 2.4 vCPU-hours."]}}